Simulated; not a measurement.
{"formula": "YWN3", "space_group": "C2/c", "property": "point defect", "of": {"defect": "Y on W's site"}, "method": {"name": "DD-RSH-CAM supercell at one k-point, with the atoms held where r²SCAN left them after a search in PBEsol, and corrected for its size", "program": "VASP 6.6.1, with our DFT code for the band gap and the permittivities, and pydefect 0.10.1 for the correction", "known_error": "This sort of defect wasn't checked systematically, but donors' levels deeper than 0.1 eV were 0.4 eV from measured ones on average, and anion vacancies' 0.2 eV."}, "notes": ["Charges from +3 to −3 were calculated, in a supercell of 60 atoms whose images lie 9.5 Å apart. There, at one mean-value k-point, away from Γ, VASP relaxed 29 defect structures with PBEsol, and then, with r²SCAN, the best at each charge that the defect held. A relaxation stops, often at its first step in the second functional, once it is predicted to gain under 4 meV more in the first or 8 meV in the second, and that gain is counted. One that runs out of steps may have up to 50 meV left. The size correction (after Kumagai and Oba) uses a static permittivity of 13.3 to 17.0 by axis.", "This Y has no valence electron left to give once the defect's charge is −3, so at +1 and +3 the further holes are on the host's atoms. Only the nearest neighbours are listed, so longer bonds may be left out.", "The remaining notes are on the crystal's structure and ground state.", "The gap in r²SCAN is typically 20 to 30% too narrow, by our tests."], "caution": "Some of these results are doubtful; see the notes after them.", "values": {"host_band_gap_eV": 3.75, "stable_charges": [3, 2, 1, -3], "further_charges_may_be_stable": true, "transition_levels": [{"charges": "+3/+2", "above_valence_band_eV": 0.83, "below_conduction_band_eV": 2.92}, {"charges": "+2/+1", "above_valence_band_eV": 2.08, "below_conduction_band_eV": 1.67}, {"charges": "+1/-3", "above_valence_band_eV": 2.25, "below_conduction_band_eV": 1.5}]}, "structure": {"cell": {"a": 10.997, "b": 9.484, "c": 6.237, "beta": 111.24}, "sites": [["Y", "4e", 0, 0.0893, 0.25], ["Y", "4e", 0, 0.7059, 0.25], ["W", "8f", 0.2091, 0.4093, 0.2321], ["N", "8f", 0.1112, 0.1097, 0.6535], ["N", "8f", 0.133, 0.2417, 0.154], ["N", "8f", 0.143, 0.5011, 0.4436]], "relaxed_in": "r²SCAN", "starting_structure": "a calculated one from the Materials Project"}, "ground_state": {"method": "r²SCAN", "program": "our DFT code", "energy_above_hull_meV_per_atom": 14, "magnetic_order": "none"}, "notes_on_the_results": {"notes": ["VASP then ran DD-RSH-CAM on seven of the defect's structures and on the perfect cell, with the atoms held. Those are the states that were stable in r²SCAN or might become so, and the hybrid hasn't tested any other charge. The valence-band top is the perfect cell's highest level, moved by r²SCAN's step from its k-point to the true top, and the gap of 3.7 eV is DD-RSH-CAM's by our DFT code. These values leave out spin–orbit coupling, which narrows the ground state's gap by 0.02 eV. DD-RSH-CAM's share of exact exchange falls from 100% at short range to 16% at long range, which is the inverse of the crystal's electronic permittivity, and is half way between at 0.4 Å. Where a band edge is made of d levels whose shell isn't full, DD-RSH-CAM's gap can be far too wide: by 1 to 3 eV in the monoxides from MnO to NiO (Liu et al., 2020, J. Phys.: Condens. Matter 32, 015502). In our tests it is 0.7 eV too wide in TiO₂, whose shell is empty, and in LiCoO₂, whose cobalt has no moment, it is 6.5 eV where HSE06 gives 4.2.", "As the Fermi level rises through the gap, the defect's charge goes from +3 to +2, then +1, then −3. (+3/+2) lies 0.83 eV above the valence-band top and 2.92 eV below the conduction-band bottom. (+2/+1) lies 2.08 eV above the valence-band top and 1.67 eV below the conduction-band bottom. (+1/−3) lies 2.25 eV above the valence-band top and 1.50 eV below the conduction-band bottom. It takes more than one electron at once (negative U), and there the charge 0 lies 0.38 eV higher, −1 lies 1.24 eV higher and −2 lies 0.05 eV higher.", "Counting from the valence-band top, the study from r²SCAN's energies, in HSE06's gap of 3.4 eV, has (+3/+2) at 0.61 eV; (+2/+1) at 1.74 eV; (+1/−3) at 1.99 eV. That puts (+3/+2) 2.76 eV, (+2/+1) 1.64 eV and (+1/−3) 1.38 eV below HSE06's conduction-band bottom.", "At a charge of −3, it has 4 N at 2.10 to 2.24 Å, where W had 4 N at 1.78 to 1.93 Å. At a charge of +1, it has 5 N at 2.15 to 2.43 Å, where W had 4 N at 1.78 to 1.93 Å, and lies 0.7 Å off the site, and one N atom has moved 1.4 Å off its site, and two N have formed a bond of 1.23 Å. At a charge of +2, with one unpaired electron and 75% of the atoms' spin on two N, it has 5 N at 2.13 to 2.51 Å, where W had 4 N at 1.78 to 1.93 Å, and lies 0.9 Å off the site, and one N atom has moved 1.4 Å off its site, and two N have formed a bond of 1.19 Å. At a charge of +3, it has 4 N at 2.13 to 2.47 Å, where W had 4 N at 1.78 to 1.93 Å (of which 1 N is now 2.79 Å away), and lies 1.2 Å off the site, and one N atom has moved 1.4 Å off its site, and two N have formed a bond of 1.13 Å.", "At a charge of +3, DD-RSH-CAM leaves a force of 2.7 eV/Å, net of any in the perfect cell, on an atom, so that state might gain up to some tenths of an eV by relaxing.", "The remaining notes are on the crystal's structure and ground state.", "The crystal lies 14 meV per atom above another structure of this formula, one from our own calculations in space group Pnma."]}, "run_times": {"this_property": ["Our DFT code, r²SCAN DFPT permittivity and Born charges with their ground state (20 atoms, 48 k-points, further k-points of its own for the field's response): 53 s on 4 vCPUs (Intel Xeon 6975P-C).", "Our DFT code, RPA@r²SCAN dielectric matrix at one q-point with its ground state (20 atoms, 2 k-points, 1,265 empty bands, 150 eV screening cutoff): 34 s on 16 vCPUs (AMD EPYC).", "Our DFT code, DD-RSH-CAM single point (20 atoms, 36 k-points): 1.9 min on 16 vCPUs (AMD EPYC).", "Our DFT code, DD-RSH-CAM's screened stand-in single point with band energies (20 atoms, 36 k-points, bands at 7 k-points): 2.9 min on 16 vCPUs (AMD EPYC).", "Our DFT code, r²SCAN single point (20 atoms, 36 k-points): 11 s on 4 vCPUs (Intel Xeon 6975P-C).", "Our DFT code, HSE06 single point with band energies (20 atoms, 36 k-points, bands at 7 k-points): 3.3 min on 16 vCPUs (AMD EPYC).", "Our DFT code, r²SCAN single point with band energies (20 atoms, 75 k-points, bands at 4 k-points): 19 s on 4 vCPUs (Intel Xeon Platinum 8488C).", "Our DFT code, r²SCAN DFPT Γ-point phonons, permittivity and Born charges with their ground state (20 atoms, 48 k-points, further k-points of its own for the field's response): 5 s on one H100 GPU.", "pydefect, finite-size charge corrections, 38 runs: 2 to 4 s each on 4 vCPUs, summing to 98 s.", "Its runs, timed or not, include those on the perfect crystal, and the semilocal search for the defect's structures."]}}